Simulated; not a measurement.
{"formula": "Cd3(AsO4)2", "space_group": "P2_1/c", "property": "point defect", "of": {"defect": "interstitial As"}, "method": {"name": "r²SCAN supercell at one k-point, searched from several starting structures in PBEsol, corrected for its size, and set against HSE06's band edges", "program": "VASP 6.6.1, with our DFT code for the band edges and the permittivity, and pydefect 0.10.1 for the correction"}, "notes": ["Charges from +5 to +1 were calculated, in a supercell of 104 atoms whose images lie 10.6 Å apart. There, at one mean-value k-point, away from Γ, VASP relaxed 19 defect structures with PBEsol, and then, with r²SCAN, the best at each charge that the defect held. A relaxation stops, often at its first step in the second functional, once it is predicted to gain under 4 meV more in the first or 8 meV in the second, and that gain is counted. One that runs out of steps may have up to 50 meV left. The size correction (after Kumagai and Oba) uses a static permittivity of 10.3 to 11.6 by axis.", "The remaining notes are on the crystal's structure and ground state.", "The gap of an oxide of Zn, Cd, In or tetravalent Sn in r²SCAN is often half the real one."], "caution": "Some of these results are doubtful; see the notes after them.", "values": {"stable_charges": null, "transition_levels": null, "formation_energy_with_fermi_level_at_valence_band_top_eV": null, "formation_energy_with_fermi_level_in_mid_gap_eV": null}, "structure": {"cell": {"a": 9.283, "b": 12.048, "c": 6.634, "beta": 98.36}, "sites": [["Cd", "4e", 0.0513, 0.1165, 0.1557], ["Cd", "4e", 0.2817, 0.0809, 0.666], ["Cd", "4e", 0.356, 0.692, 0.6305], ["As", "4e", 0.082, 0.6366, 0.8922], ["As", "4e", 0.3931, 0.0877, 0.187], ["O", "4e", 0.0764, 0.2043, 0.5972], ["O", "4e", 0.0787, 0.5669, 0.6697], ["O", "4e", 0.1204, 0.5624, 0.1089], ["O", "4e", 0.2115, 0.7345, 0.8759], ["O", "4e", 0.2644, 0.0761, 0.9812], ["O", "4e", 0.2921, 0.1341, 0.3617], ["O", "4e", 0.47, 0.5383, 0.7518], ["O", "4e", 0.477, 0.6813, 0.3457]], "relaxed_in": "r²SCAN", "starting_structure": "a measured one from the Crystallography Open Database"}, "ground_state": {"method": "r²SCAN", "program": "our DFT code", "energy_above_hull_meV_per_atom": 0, "magnetic_order": "none"}, "notes_on_the_results": {"notes": ["The band edges are HSE06's, by our DFT code, 3.5 eV apart. Aligned by the mean electrostatic potential, HSE06's valence-band top lies 0.76 eV below r²SCAN's, and its conduction-band bottom 0.39 eV above r²SCAN's, whose gap is 2.36 eV with the supercell's settings. Unless it is said below, a deep level stays put while those edges move, so its depth changes by that edge's shift.", "The defect's levels aren't settled, since at a charge of +5 a run didn't finish or didn't settle, and at a charge of +4 and +2 the whole cell rearranged. Started from the same rearrangement, the perfect supercell gains nothing that matters in PBEsol, so the rearrangement is the defect's own, and reaches too far for this cell.", "The study goes on without counting those runs of the defect, so none of the numbers below is settled. That leaves no calculated state at a charge of +4 and +2, though one there may be stable. It may lie far lower, so any formation energy below may be far too high, and any charge beyond those that were calculated is a guess. As the Fermi level rises through the gap, the defect's charge goes from +5 to +3, then +1, then 0. (+5/+3) isn't settled: at a charge of +4, a state that holds its electron may be missing. Whatever that state's energy, the charges +5 and +3 cross 0.32 eV above the valence-band top and 3.18 eV below the conduction-band bottom. The charge of +3 may not be stable at all, since the state at a charge of +4 may lie lower. (+3/+1) isn't settled: at a charge of +2, a state that holds its electron may be missing. Whatever that state's energy, the charges +3 and +1 cross 2.18 eV above the valence-band top and 1.32 eV below the conduction-band bottom. The charge of +1 may not be stable at all, since the state at a charge of +2 may lie lower. (+1/0) is shallow: no deeper state of its electron was found, and a hydrogen-like model with a calculated band mass of 0.32 free-electron masses binds it by roughly 0.037 eV.", "At a charge of +3, it has 4 O at 1.83 to 2.15 Å, and one Cd atom has moved 2.7 Å away from it. At a charge of +1, it has 3 O at 1.71 to 2.04 Å, and one Cd atom has moved 1.9 Å away from it. At a charge of +5, it has 5 O at 1.75 to 1.91 Å, and 2 Cd atoms have moved 1.0 to 1.1 Å off their sites.", "Formation energy, not settled: −0.16 eV with the Fermi level in mid-gap (−6.06 eV at the valence-band top and 2.41 eV at the conduction-band bottom), under the conditions of growth that favour the defect most, with a chemical potential, counted from the element at 0 K, of −0.39 eV for As, in equilibrium with solid As₂O₃ from the Materials Project and solid Cd₃As₂O₆ (structure by analogy). Under the conditions that favour it least, it costs 2.38 eV more. Where the energy is below zero, the defect would form until it had moved the Fermi level.", "At a charge of +5 at least one starting structure didn't settle, or rearranged the whole cell, and is left out. No run was made at a charge of 0, so a deeper state there isn't ruled out. No run was made at a negative charge, since the search stops where PBEsol shows no level of the defect's own for more electrons, so such a state isn't ruled out. At a charge of +5 the correction for the cell's size is 4.1 eV. It takes the charge as a point, and hasn't been tested here at so high a charge, so what rests on that state is less sure than usual. Not every starting structure settled in the search for a distortion that traps an electron at a charge of +5, so a lower state at a charge of +4 may have been missed.", "These further numbers aren't settled. States at a charge of +4 and +2 aren't counted, since the whole cell rearranged. If they are counted, then by r²SCAN's own states, at +5, +4, +3, +2 and +1, (+5/+4) lies 0.31 eV above the valence-band top, (+4/+3) lies 0.33 eV above the valence-band top, the metastable (+3/+2) lies 0.62 eV below the conduction-band bottom and the uncounted state at a charge of +2 misses being stable by 0.70 eV. At a charge of +4 the search for a trapped electron found one that is bound by 2.78 eV, but its level reached the gap's other edge, where this method can't follow it.", "Only its likeliest places were calculated, so a lower one may have been missed. At a charge of +3 it has pushed one Cd so far that it may have taken that atom's site, and left that atom as the interstitial. The two may then cost less apart. Only the nearest neighbours are listed, so longer bonds may be left out."], "on_the_method": {"known_error": "This sort of defect wasn't checked systematically, but donors' levels deeper than 0.1 eV were 0.4 eV from measured ones on average, and anion vacancies' 0.6 eV; formation energies were 0.5 eV off for Schottky and Frenkel pairs, nearly all in halides, and a like calculation of neutral oxygen vacancies was 0.8 eV off."}}, "run_times": {"this_property": ["Our DFT code, r²SCAN single point (52 atoms, 12 k-points): 28 s on 4 vCPUs (AMD EPYC).", "Our DFT code, HSE06 single point with band energies (52 atoms, 12 k-points, bands at 1 k-point): 5.1 min on 32 vCPUs (AMD EPYC).", "Our DFT code, r²SCAN single point with band energies (52 atoms, 45 k-points, bands at 4 k-points): 31 s on 16 vCPUs (AMD EPYC).", "Our DFT code, r²SCAN DFPT Γ-point phonons, permittivity and Born charges with their ground state (52 atoms, 24 k-points, further k-points of its own for the field's response): 10 min on 16 vCPUs (AMD EPYC).", "pydefect, finite-size charge corrections, 34 runs: 2 to 5 s each on 4 vCPUs (AMD EPYC), summing to 94 s.", "Its runs, timed or not, include those on the perfect crystal, and any on an element, but not those behind its hull of competing phases."]}}